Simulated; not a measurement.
{"formula": "MgZn(TeO3)2", "space_group": "C2/c", "property": "orbital make-up of the electronic states", "method": {"name": "r²SCAN, with Löwdin's projections of the states", "program": "our DFT code", "known_error": "In our tests on 61 crystals, our DFT code and VASP agreed within 0.05 eV on a centre and 1 point on a share nine times in ten, but another choice of orbitals often changes a share by 10 to 60% of itself, and typically moves a centre by 0.1 eV, or by 0.3 for an early metal's d and 0.7 for a metal's p."}, "notes": ["Our DFT code projects the states on free atoms' orbitals, made orthogonal by Löwdin's method, and our own script averages over energy, so counts and shares are approximate.", "A shell's centre is the mean energy of the middle 80% of its filled states, over all its element's atoms, and its marks are the means around their 10% and 90% points. Its count includes its share of the bonds, so a formally empty shell has one too.", "What a shell has below the lowest energy that is counted, as in the 2s bands of N, O and F, is left out, so its count can be short.", "In our tests against measurement (in arXiv:1505.05245 and arXiv:2007.11150), r²SCAN put the d states of Zn and Cd 1.6 to 3.2 eV too high.", "Energies are from the valence-band top, and states are counted down to −12 eV, or −17 for Zn 3d and Te 5s. A shell may have gaps between its marks, so its centre is a mean and needn't be a level. Weight in a distant band can pull a mark far out, and the centre too.", "The shares of the highest filled and the lowest empty state are means over any states that are degenerate with them. Those within 0.3 eV can differ, since a flatter band nearby can outweigh that state.", "The rest of the states lies in shells that aren't named, such as most elements' outer s, or in no orbital, as between the atoms. Most metals' empty p shells aren't projected on, so their neighbours' counts and shares take in part of that weight.", "These states are calculated without spin–orbit coupling, which would split Te 5p.", "The remaining notes are on the crystal's structure and ground state.", "The gap in r²SCAN is typically 20 to 30% too narrow, by our tests."], "structure": {"cell": {"a": 9.664, "b": 9.649, "c": 6.792, "beta": 114.84}, "sites": [["Mg", "4e", 0, 0.0576, 0.25], ["Zn", "4e", 0, 0.7427, 0.25], ["Te", "8f", 0.1893, 0.369, 0.2769], ["O", "8f", 0.0962, 0.1064, 0.6431], ["O", "8f", 0.1311, 0.3731, 0.9784], ["O", "8f", 0.1833, 0.1751, 0.3057]], "relaxed_in": "r²SCAN", "starting_structure": "a calculated one from the Alexandria database"}, "values": {"filled_shells": {"Zn 3d": {"electrons_per_atom": 9.9, "centre_eV": -4.69, "lower_mark_eV": -5.8, "upper_mark_eV": -2.4}, "Te 5s": {"electrons_per_atom": 1.3, "centre_eV": -8.14, "lower_mark_eV": -10.3, "upper_mark_eV": -0.7}, "Te 5p": {"electrons_per_atom": 1.9, "centre_eV": -4.48, "lower_mark_eV": -6.1, "upper_mark_eV": -1.4}, "O 2p": {"electrons_per_atom": 5.1, "centre_eV": -2.93, "lower_mark_eV": -6.2, "upper_mark_eV": -0.9}}, "shares_within_0.3_eV_of_the_valence_band_top_percent": {"O 2p": 73, "Te 5s": 12, "Te 5p": 8, "Zn 3d": 3, "the rest": 3}, "shares_within_0.3_eV_of_the_conduction_band_bottom_percent": {"Te 5p": 54, "O 2p": 27, "Te 5s": 2, "the rest": 17}, "shares_of_the_highest_filled_state_percent": {"O 2p": 72, "Te 5s": 13, "Te 5p": 9, "Zn 3d": 4, "the rest": 3}, "shares_of_the_lowest_empty_state_percent": {"Te 5p": 58, "O 2p": 23, "Te 5s": 3, "the rest": 17}}, "ground_state": {"method": "r²SCAN", "program": "our DFT code", "energy_above_hull_meV_per_atom": 81, "magnetic_order": "none"}, "run_times": {"this_property": ["Our DFT code, r²SCAN single point with density of states (20 atoms, 4×4×4 k-mesh, 9×9×9 k-mesh for the density of states): 35 s on 16 vCPUs (AMD EPYC)."]}}